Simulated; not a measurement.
{"formula": "C16H10N4O8Zn2", "space_group": "P2_1/c", "property": "surface energy and band edges", "of": {"face": "(1 0 -1)", "termination": "2 O (out of H2O4), with half a plane of C at 0.72 Å, H2O2 (out of H2O4) at 1.46 Å and CN at 1.68 Å beneath it as cut"}, "method": {"name": "r²SCAN+rVV10 on a slab, with HSE06 for the band edges that are marked so", "program": "dft", "known_error": "In our tests on ten faces, ionisation energies were on average 0.4 eV off in HSE06 and 0.8 in r²SCAN, and up to 1.1 and 1.7 too low (MgO), and seven faces' affinities 0.3 and 0.4 eV off on average, and up to 0.9 and 1.2; the surface energy is untested."}, "notes": ["The cut isn't flat, but goes round some atoms.", "The cut breaks 3.6 Zn–O (2.07 to 2.23 Å) bonds per nm², for the two new faces together.", "The slab is bare and stoichiometric. A learned potential (PET-OMat) chose its cut and starting positions, from which r²SCAN+rVV10 relaxed it, with its middle held. A reconstruction may have been missed.", "The remaining notes are on the crystal's structure and ground state.", "The gap in r²SCAN+rVV10 is typically 20 to 30% too narrow, by our tests."], "structure": {"cell": {"a": 11.819, "b": 8.272, "c": 8.983, "beta": 102.09}, "sites": [["Zn", "4e", 0.1228, 0.0537, 0.1276], ["C", "4e", 0.0661, 0.192, 0.8243], ["C", "4e", 0.17, 0.213, 0.4169], ["C", "4e", 0.197, 0.7092, 0.0703], ["C", "4e", 0.3141, 0.6728, 0.7557], ["C", "4e", 0.3427, 0.6663, 0.2655], ["C", "4e", 0.4244, 0.5802, 0.3808], ["C", "4e", 0.4248, 0.0888, 0.8904], ["C", "4e", 0.5014, 0.6671, 0.4922], ["O", "4e", 0.0224, 0.2409, 0.6947], ["O", "4e", 0.0344, 0.0719, 0.893], ["O", "4e", 0.2033, 0.0936, 0.3523], ["O", "4e", 0.2127, 0.2425, 0.0504], ["N", "4e", 0.2228, 0.6477, 0.6357], ["N", "4e", 0.2673, 0.5946, 0.1455], ["H", "4e", 0.1298, 0.6864, -0.029], ["H", "4e", 0.2641, 0.0242, 0.6154], ["H", "4e", 0.35, 0.5753, 0.8294], ["H", "4e", 0.3664, 0.1606, 0.8065], ["H", "4e", 0.5034, 0.7021, -0.0132]], "relaxed_in": "r²SCAN+rVV10", "starting_structure": "a measured one from the Crystallography Open Database", "slab": {"atoms": 240, "thickness_A": 23.5, "surface_cell": {"a": 8.27, "b": 13.26, "gamma": 90.0}}}, "values": {"surface_energy_J_per_m2": 0.31, "ionisation_energy_eV": 6.36, "electron_affinity_eV": 3.98, "ionisation_energy_hse06_eV": 6.71, "electron_affinity_hse06_eV": 3.52, "gap_at_face_eV": 2.38, "tensile_surface_stress_averaged_over_directions_N_per_m": 0.0, "outer_atoms_move_out_from_slab_middle_A": {"O": {"least": -0.51, "greatest": -0.32}}}, "ground_state": {"method": "r²SCAN+rVV10", "program": "dft", "energy_above_hull_meV_per_atom": 170, "magnetic_order": "none"}, "notes_on_the_results": {"notes": ["The remaining notes are on the crystal's structure and ground state.", "Its volume ends 7% smaller and its cell's a ends 9% shorter than in the measured structure from which it began."]}, "run_times": {"this_property": ["The learned potential PET-OMat, first guess at the structure, which DFT may not use (80 atoms): 22 s on 4 vCPUs (Intel Xeon).", "The learned potential PET-OMat, screening and relaxations of candidate slabs, 6 runs: from 10 s (at most 128 atoms) to 16 min (at most 200 atoms, 5 faces) on 16 vCPUs (AMD EPYC), summing to 36 min.", "r²SCAN+rVV10 relaxation in a fixed cell, 5 runs (4 k-points, cell with vacuum): from 42 s (80 atoms, 16 steps) to 6.4 min (240 atoms, 27 steps) on 16 vCPUs (AMD EPYC), summing to 16 min.", "r²SCAN+rVV10 single point, 10 runs: from 9 s (80 atoms, 18 k-points) to 96 s (240 atoms, 6 k-points, cell with vacuum) on 16 vCPUs (AMD EPYC), summing to 6.7 min.", "r²SCAN+rVV10 single point with band energies, 4 runs: from 7 s (80 atoms, 12 k-points, bands at 1 k-point) to 3.9 min (240 atoms, 6 k-points, bands at 17 k-points, cell with vacuum) on 16 vCPUs (AMD EPYC), summing to 7.0 min.", "HSE06 single point with band energies (80 atoms, 12 k-points, bands at 1 k-point): 61 s on 32 vCPUs (Intel Xeon).", "HSE06 single point (160 atoms, 2 k-points, cell with vacuum): 89 s on 16 vCPUs (AMD EPYC).", "Together these used 18 vCPU-hours.", "These runs were for 3 cuts of its faces together."]}}